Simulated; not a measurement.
{"step": "SiH3OC(CF3)(CHC(CF3)(O))* → hfac* + SiH3*", "abbreviations": {"hfac": "hexafluoroacetylacetonate, C5HO2F6"}, "face": "Cu(111)", "about": "Part of a network of reactions for the thermal atomic layer deposition of Cu on itself. The slab was cut from the crystal at rev-vdW-DF2's lattice (a = 3.608 Å), and is 6.2 Å thick, with its lowest 50% of atoms held. In rev-vdW-DF2's tests of this slab with Cl, CO and an adatom, a finer k-mesh than the energies' moved an energy of adsorption by up to 0.02 eV (1.4%), a wider cell (where the site was the same) by 0.03 eV (2.2%), and more held layers by 0.04 eV (3.0%), where the percentages are of those energies' mean size.", "method": "Plane-wave PAW DFT in our DFT code. rev-vdW-DF2 made the structures and vibrations, from starts that learned potentials proposed, and r²SCAN+rVV10, optB88-vdW and RPBE are single points on those structures. optB88-vdW is close kin to rev-vdW-DF2, so their agreement shows little, and RPBE has no dispersion, so it binds large fragments too weakly. A star marks what is adsorbed. Each fragment is alone in its cell on a clean face, where a film that grows is crowded and rough. Energies are electronic, with no zero-point energy unless they say so. The slab is Cu100, with its lowest 50 atoms held, in a cell of 1.41 nm² by 25 Å, with a dipole correction. Its k-mesh is 2×2 shifted for structures and 3×3 shifted for energies, which are extrapolated from a Gaussian smearing of 0.2 eV. Each energy had a search for lower electronic states. rev-vdW-DF2's also tested for a magnet, and the other methods have spin only where it found one. Wavenumbers are with the slab held still, so by the reduced mass the stretch of a bond to one of its atoms is too low, by up to about half where that atom is much the lighter. Reactants and products are each at their lowest found, and apart, from runs that aren't among those timed here. For a metal complex that any cycle doses, a whole silane, H2, O2, O3 and N2O, that is only among the forms in which it lands from the gas. Free molecules and solids were relaxed in rev-vdW-DF2 too, in cells and meshes of their own, and each method has one cutoff for them and the slab. Atoms count as bonded within 1.22 times the sum of their covalent radii plus 0.1 Å, and hollows of different stacking aren't told apart.", "search": "The learned potential PET-MAD began 18 scans and 40 guesses with the bonds half made, and refined the lowest, which it also tried at 24 other places. Another learned potential climbed from 32 copies of the lowest tops. DFT tried 4 of the lowest paths, and a lower one may exist. Moves between sites and conformers are taken to be faster than the step. One calculator jumped between all these structures, which is the likely cause of any warning on its trajectory's energy.", "known_errors": ["Against 15 barriers of small molecules on Ru, Rh, Ir and NiAl, derived from measurements (three are those of functionals that match molecular beams, one of them RPBE), the mean absolute error was 0.41 eV (46% of the mean size) in rev-vdW-DF2, 0.50 (55%) in r²SCAN+rVV10, 0.35 (39%) in optB88-vdW and 0.16 (18%) in RPBE. On average rev-vdW-DF2 put the 7 from the gas 0.56 eV (77%) too low, the 5 splittings on the surface 0.29 eV (31%) too low and the 3 recombinations 0.28 eV (22%) too high. In rev-vdW-DF2, 29 differences between them of over 0.2 eV (0.87 on average) were 58% off, and 86% had the right sign. So rev-vdW-DF2 missed our pass mark (0.2 eV and 25%, with differences under 50% off and 85% right in sign). RPBE met it. Trends between faces are barely tested. No measured case had a halogen, a precursor or a large ligand, or was on Mo or a silicide.", "A random 162 steps were searched again on PET-MAD alone, about three times as hard and from another seed. In rev-vdW-DF2 its top was over 0.1 eV lower (about 14% of a typical barrier) in 24, and that much higher in 11. Only 10 of the lower ones were converged saddles that lead to the products, and those were at most 0.5 eV lower.", "As a test of the program alone, VASP made r²SCAN+rVV10 single points on the same structures for 1099 steps of smaller fragments without spin. Its barriers differed from our DFT code's by a mean 0.004 eV (0.6% of their mean size), and by at most 0.03."], "outcome": "The top is a saddle that was converged on DFT's forces, with a negative curvature along its mode. DFT relaxations from its two sides gave the structures before and after it. Those could stop at 0.05 eV/Å, so either may be a shelf and no true minimum.", "top_above_the_reactants_eV": {"rev-vdW-DF2": 0.51, "r²SCAN+rVV10": 0.59, "optB88-vdW": 0.65, "RPBE": -0.15, "range": "0.80 eV, 168% of their mean size (0.14 eV without RPBE)"}, "top_above_the_free_molecule_eV": {"rev-vdW-DF2": -0.28, "r²SCAN+rVV10": -0.9, "optB88-vdW": -0.3, "RPBE": 1.25, "range": "2.15 eV, 315% of their mean size (0.62 eV without RPBE)", "signs": "differ, but only by RPBE's"}, "reaction_energy_eV": {"rev-vdW-DF2": 0.11, "r²SCAN+rVV10": 0.1, "optB88-vdW": 0.21, "RPBE": -0.61, "range": "0.82 eV, 318% of their mean size (0.11 eV without RPBE)", "signs": "differ, but only by RPBE's"}, "rates": {"about": "By transition-state theory, at kT/h over the highest in free energy of the top and the two sides, with no tunnelling, diffusion or count of equivalent paths. Where two fragments meet, a constant is per site, and is to be multiplied by both coverages. The adsorbate's atoms vibrate harmonically on a rigid slab, with imaginary modes and those under 50 cm⁻¹ raised to that, which understates the entropy of what is loosely bound.", "°C": [200, 300, 400], "forward": {"rev-vdW-DF2_zero_point_change_to_the_top_eV": -0.03, "rev-vdW-DF2_prefactor_over_the_top_at_300_°C_per_s": "6.3e+12", "log10_rate_constant_per_s": {"rev-vdW-DF2": [7.7, 8.6, 9.2], "r²SCAN+rVV10": [6.8, 7.8, 8.6], "optB88-vdW": [6.2, 7.3, 8.2], "RPBE": [13.0, 13.1, 13.1], "range": [6.8, 5.8, 4.9], "range_without_RPBE": [1.5, 1.3, 1.0]}}, "backward": {"rev-vdW-DF2_zero_point_change_to_the_top_eV": 0.02, "rev-vdW-DF2_prefactor_over_the_top_at_300_°C_per_s": "4.1e+11", "log10_rate_constant_per_s": {"rev-vdW-DF2": [7.2, 8.0, 8.5], "r²SCAN+rVV10": [6.2, 7.1, 7.7], "optB88-vdW": [6.8, 7.6, 8.2], "RPBE": [4.9, 6.1, 7.0], "range": [2.3, 1.9, 1.5], "range_without_RPBE": [1.0, 0.9, 0.8]}}, "from_the_gas": {"about": "Of an ideal gas that is trapped at every collision, and then either leaves or takes this step, on 15 sites a nm².", "collisions_per_site_and_s_at_10_Pa": [5200.0, 4800.0, 4400.0], "log10_chance_per_collision": {"rev-vdW-DF2": [-2.8, -3.3, -3.6], "r²SCAN+rVV10": [0.0, 0.0, 0.0], "optB88-vdW": [-2.6, -3.1, -3.5], "RPBE": [-20.8, -18.1, -16.1], "range": [20.8, 18.1, 16.1], "range_without_RPBE": [2.8, 3.3, 3.6]}}}, "in_rev-vdW-DF2": {"apart": {"SiH3OC(CF3)(CHC(CF3)(O))*": "O to 2 Cu; C to 1 Cu (×2)", "hfac*": "O to 2 Cu (×2)", "SiH3*": "Si to 3 Cu; H to 1 Cu"}, "along_the_path": {"before": {"eV_against_the_top_on_the_structures_mesh": -0.43, "parting_O6–Si7_Å": 1.74, "bonded": "O to 1 Cu; Si to 2 Cu; H to 1 Cu (×2)"}, "top": {"eV_against_the_top_on_the_structures_mesh": 0.0, "parting_O6–Si7_Å": 2.33, "bonded": "O to 1 Cu; Si to 3 Cu; H to 1 Cu (×2)"}, "after": {"eV_against_the_top_on_the_structures_mesh": -0.41, "parting_O6–Si7_Å": 3.47, "bonded": "O to 1 Cu (×2); Si to 3 Cu; H to 1 Cu"}}, "at_the_top": {"bonds_to_the_slab_Å": {"O1–Cu(s)": [2.03], "Si7–Cu(s)": [2.32, 2.33, 2.47], "H8–Cu(s)": [1.68], "H10–Cu(s)": [1.69]}, "own_bonds_Å": {"O1–C2": 1.26, "C2–C3": 1.41, "C3–C5": 1.39, "C5–O6": 1.28, "Si7–H8": 1.62, "Si7–H9": 1.49, "Si7–H10": 1.62, "C5–C11": 1.54, "C11–F12": 1.35, "C11–F13": 1.36, "C11–F14": 1.35, "C2–C15": 1.55, "C15–F16": 1.37, "C15–F17": 1.34, "C15–F18": 1.35}, "bader_charge_e": -0.58, "bader_charges_e": {"O1": -1.12, "C2": 0.87, "C3": -0.03, "C5": 0.79, "O6": -1.14, "Si7": 1.89, "C11": 1.74, "F12": -0.63, "F13": -0.63, "F14": -0.63, "C15": 1.73, "F16": -0.63, "F17": -0.64, "F18": -0.62}, "work_function_eV": {"clean": 5.04, "with_it": 5.02}, "d_band_centre_of_the_bonded_atoms_when_clean_eV": -2.45, "largest_move_of_a_slab_atom_Å": 0.11, "wavenumbers_cm-1": "181i 20 23 33 37 42 45 67 86 105 134 181 186 218 235 254 275 287 306 327 414 422 455 488 502 511 544 549 630 638 691 694 709 737 776 811 915 1039 1055 1065 1115 1130 1131 1144 1158 1204 1251 1415 1431 1494 1519 1559 2176 3138", "structure_Å": "O1 0.00 0.00 2.11; C2 0.66 0.49 3.06; C3 0.50 1.76 3.66; H4 1.16 2.02 4.48; C5 -0.49 2.68 3.31; O6 -1.37 2.56 2.39; Si7 -3.36 3.64 1.82; H8 -2.19 4.74 1.67; H9 -3.97 3.95 3.14; H10 -3.53 2.03 1.71; C11 -0.53 3.99 4.11; F12 0.31 4.01 5.16; F13 -0.20 5.04 3.30; F14 -1.78 4.23 4.59; C15 1.81 -0.38 3.63; F16 3.00 0.01 3.08; F17 1.64 -1.68 3.32; F18 1.93 -0.28 4.97; Cu(s) 0.26 0.06 0.09; Cu(s) -2.26 4.58 0.00; Cu(s) -3.62 2.19 0.02; Cu(s) -4.87 4.48 0.05"}}, "notes": ["SiH3OC(CF3)(CHC(CF3)(O))* is taken as it lands from the gas, with no full bond from its Si to the slab. A form with one may be much lower, and may be the one in which it lands on another face.", "Whatever has over nine atoms other than H is in a wider cell than the rest. Each energy is taken against its own cell's clean slab.", "In RPBE the reactant lies above the free molecule at this structure, so that method's rates here mean little.", "In RPBE the top lies below the reactants or the products, so the barrier is only the rise to the higher of those."], "doubts": ["Some of these results are doubtful; see the notes after them."], "notes_on_the_results": {"doubts": ["On PET-MAD the molecule broke as it landed in 73 of 112 tries, so it probably also has a faster way to split than this one."]}, "run_times": ["a search for a fragment's poses with the learned potential PET-MAD (118 atoms): 3,020 s on 16 vCPUs (Intel Xeon).", "a search for a step's saddles with the learned potential PET-MAD (118 atoms): 2,929 s on 16 vCPUs (AMD EPYC).", "rev-vdW-DF2 search for a saddle and its ends in our DFT code, with the learned potential PET-MAD choosing the steps, 2 runs (118 atoms): 948 to 2,755 s each on 16 vCPUs (AMD EPYC, Intel Xeon).", "rev-vdW-DF2 relaxation of a slab in our DFT code (100 atoms): 52 s on 16 vCPUs (AMD EPYC).", "rev-vdW-DF2 single point on a slab in our DFT code, with a search for lower electronic states, 3 runs (100 to 118 atoms): 39 to 812 s each on 16 vCPUs (AMD EPYC, Intel Xeon).", "r²SCAN+rVV10 single point on a slab in our DFT code, with a search for lower electronic states, 2 runs (100 to 118 atoms): 264 to 1,493 s each on 16 vCPUs (AMD EPYC, Intel Xeon).", "optB88-vdW single point on a slab in our DFT code, with a search for lower electronic states, 2 runs (100 to 118 atoms): 194 to 408 s each on 16 vCPUs (Intel Xeon).", "RPBE single point on a slab in our DFT code, with a search for lower electronic states, 2 runs (100 to 118 atoms): 97 to 118 s each on 16 vCPUs (AMD EPYC, Intel Xeon).", "searches for saddles and their ends with a learned potential, and not DFT (118 atoms): 25 s on one shared H100.", "rev-vdW-DF2 force constants of an adsorbate by finite differences in our DFT code, 3 runs (118 atoms): 1,264 to 4,036 s each on 16 vCPUs (AMD EPYC, Intel Xeon)."]}